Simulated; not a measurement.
{"material": "amorphous Zn₆₀Sn₄₀ oxide", "family": "amorphous oxide semiconductors", "design": {"base": "Zn", "second": "Sn", "second_percent": 40, "third": null, "third_percent": 0, "fourth": null, "fourth_percent": 0}, "nominal_atomic_percent": {"O": 58.33, "Sn": 16.67, "Zn": 25.0}, "method": "One cell of this glass, which learned potentials quenched from the melt and DFT then relaxed. One cell's values scatter about the glass's. Springs kept the hot anions from pairing. So fast a quench leaves more disorder than a real glass has, and the composition may really crystallise or unmix. VASP then calculated the cells in r²SCAN+rVV10 at one k-point, without spin. A cell counts as relaxed if no force is over 0.15 eV/Å. A learned potential proposes how the ions follow a strain or a field, and directions in which it slides are pinned. That can leave one cell's modulus a fifth too high. The moduli are Voigt's averages, an upper bound. Neighbours are counted within 1.32 times the cation's usual distance to its three nearest anions, and their means are over the cations. The mean bond length averages each kind of bond's median. The formation energy is from the elements' crystals and molecules, whose runs had their own cutoff and k-meshes, with no correction. The electrons' responses are plain r²SCAN's. The spectrum is of independent electrons on a finer mesh, with the empty bands raised by HSE06's shift. Tauc's line is fitted where α is 30,000 to 200,000 per cm, and no gap is given where it ends well below the cells' lowest transitions. The index is at 633 nm, from ε∞ in a finite field, with that spectrum's dispersion.", "check_against_measurements": {"summary": "Against measurements on dense films and bulk glasses of oxides and oxynitrides, this method's mean error, and its root-mean-square error in a change, were: density 1% low and 5% (45 cases); Young's modulus 18% low and 21% (29 cases); index 1% high and 3% (34 cases); dielectric constant κ 3% low and 37% (76 cases); Tauc gap 13% low and 23% (31 cases, and 1 with no value). Over amorphous materials of all sorts, they were 1% high and 2% for 50 bond lengths, and 1% high and 13% for 53 coordination numbers. No formation energy or thermal conductivity was compared.", "properties": {"density": {"bar": "met", "least_change_taken_as_resolved": "12%"}, "Young's modulus": {"bar": "missed, with an error in a change of 21% (23% among films), against a bar of 11% and 64% for predicting no change", "least_change_taken_as_resolved": "26%"}, "refractive index": {"bar": "missed, with an error in a change of 4.1% among films, against a bar of 3.5% and 19% for predicting no change", "least_change_taken_as_resolved": "7%"}, "dielectric constant κ": {"bar": "missed, with an error in a change of 37% (45% among films), against a bar of 15% and 90% for predicting no change", "least_change_taken_as_resolved": "57%"}, "mean bond length": {"bar": "missed, with an error in a change of 2.7% among films, against a bar of 2% and 22% for predicting no change", "least_change_taken_as_resolved": "4%"}, "mean coordination number": {"bar": "missed, with an error in a change of 13% (15% among films), against a bar of 10% and 69% for predicting no change", "least_change_taken_as_resolved": "17%"}}}, "atoms_in_the_cell": {"O": 59, "Sn": 17, "Zn": 25}, "density_g_per_cm3": 6.028, "youngs_modulus_gpa": 104.928, "mean_coordination": 5.0, "mean_bond_length_angstrom": 2.028, "formation_energy_ev_per_atom": -1.658, "bulk_modulus_gpa": 108.815, "shear_modulus_gpa": 39.173, "failures": [], "structure_from_the_learned_potential": {"cubic_cell_side_angstrom": 10.812, "positions_angstrom": {"O": [[7.65, 10.463, 6.77], [4.183, 4.35, 5.108], [7.931, 6.288, 0.986], [7.76, 8.911, 0.376], [9.028, 5.33, 8.396], [6.086, 2.988, 8.656], [5.652, 1.804, 0.777], [0.883, 7.196, 2.417], [7.946, 3.448, 1.643], [10.776, 0.05, 3.139], [1.957, 1.149, 0.36], [3.6, 3.473, 10.195], [6.075, 5.407, 9.841], [7.903, 7.77, 8.86], [10.31, 10.331, 0.251], [7.948, 0.812, 3.894], [3.658, 4.965, 7.829], [2.68, 5.634, 0.755], [5.503, 9.393, 4.535], [10.544, 0.451, 5.977], [0.86, 8.435, 5.089], [6.752, 6.628, 3.945], [5.667, 9.0, 9.474], [10.069, 0.658, 8.722], [3.088, 7.192, 9.363], [7.439, 0.451, 9.368], [9.09, 8.049, 6.285], [9.71, 3.104, 4.641], [1.226, 5.262, 4.686], [7.902, 0.573, 1.282], [8.984, 2.936, 9.942], [2.775, 10.788, 5.586], [3.787, 7.158, 3.331], [1.934, 9.126, 0.285], [9.013, 8.45, 2.96], [6.218, 7.582, 6.621], [6.853, 3.66, 3.907], [5.396, 4.638, 1.906], [8.673, 2.51, 7.164], [10.465, 7.058, 10.717], [9.235, 5.661, 3.117], [0.871, 3.535, 6.816], [5.229, 0.154, 7.505], [0.968, 4.061, 9.769], [1.62, 1.347, 8.285], [10.786, 9.085, 8.49], [0.313, 3.857, 1.748], [3.522, 2.518, 7.011], [6.77, 4.913, 6.754], [3.339, 7.313, 5.799], [8.973, 5.498, 5.693], [6.321, 2.381, 6.044], [4.968, 7.536, 0.628], [5.083, 1.466, 3.283], [2.859, 9.994, 8.794], [2.807, 10.713, 2.801], [0.848, 6.348, 7.603], [4.59, 10.301, 0.66], [3.069, 2.956, 2.217]], "Sn": [[5.074, 3.832, 6.925], [10.633, 1.943, 7.34], [7.247, 5.158, 2.557], [5.151, 7.442, 4.879], [6.487, 10.48, 0.069], [3.75, 1.162, 1.542], [6.901, 1.358, 7.685], [1.962, 7.084, 4.168], [7.956, 6.584, 7.218], [1.024, 10.593, 9.626], [3.304, 0.559, 7.366], [6.949, 1.931, 2.526], [2.01, 3.713, 0.662], [7.981, 3.655, 5.588], [9.737, 7.059, 1.774], [6.715, 7.266, 10.454], [3.789, 8.828, 10.256]], "Zn": [[9.654, 3.521, 0.705], [1.585, 7.196, 0.49], [4.573, 3.526, 3.437], [5.516, 3.505, 10.654], [4.116, 10.665, 4.202], [8.672, 7.283, 4.497], [4.004, 5.507, 9.78], [10.742, 5.607, 9.247], [2.385, 3.404, 8.529], [6.237, 9.226, 7.631], [9.163, 10.184, 2.167], [10.675, 4.363, 3.537], [0.246, 8.009, 6.863], [7.718, 4.116, 9.121], [9.471, 10.003, 7.211], [9.821, 1.257, 4.276], [1.108, 10.334, 4.701], [1.204, 10.506, 1.684], [10.74, 5.185, 6.365], [9.437, 8.685, 9.917], [2.795, 6.728, 7.522], [7.019, 10.399, 4.95], [9.067, 1.072, 10.361], [2.42, 3.945, 5.671], [4.239, 6.169, 1.765]]}}, "structure_relaxed_by_dft": {"cubic_cell_side_angstrom": 10.819, "positions_angstrom": {"O": [[7.647, 10.474, 6.779], [4.206, 4.381, 5.113], [7.936, 6.294, 0.986], [7.753, 8.914, 0.384], [9.03, 5.342, 8.412], [6.089, 2.992, 8.662], [5.651, 1.81, 0.783], [0.893, 7.197, 2.413], [7.948, 3.447, 1.635], [10.776, 0.046, 3.142], [1.967, 1.17, 0.358], [3.607, 3.471, 10.196], [6.077, 5.413, 9.843], [7.904, 7.776, 8.869], [10.322, 10.341, 0.251], [7.945, 0.816, 3.899], [3.665, 4.972, 7.835], [2.672, 5.622, 0.756], [5.501, 9.384, 4.524], [10.555, 0.454, 5.984], [0.857, 8.435, 5.09], [6.758, 6.628, 3.945], [5.666, 9.008, 9.474], [10.069, 0.651, 8.721], [3.078, 7.204, 9.374], [7.439, 0.47, 9.384], [9.099, 8.063, 6.305], [9.719, 3.105, 4.649], [1.242, 5.262, 4.686], [7.9, 0.569, 1.288], [9.011, 2.942, 9.938], [2.772, 10.785, 5.592], [3.788, 7.161, 3.327], [1.937, 9.141, 0.287], [9.025, 8.447, 2.961], [6.223, 7.582, 6.622], [6.87, 3.664, 3.908], [5.404, 4.635, 1.901], [8.676, 2.516, 7.171], [10.474, 7.054, 10.723], [9.243, 5.651, 3.116], [0.869, 3.54, 6.821], [5.227, 0.166, 7.519], [0.969, 4.054, 9.77], [1.62, 1.348, 8.292], [10.813, 9.088, 8.498], [0.321, 3.858, 1.748], [3.527, 2.523, 7.002], [6.775, 4.921, 6.761], [3.341, 7.312, 5.803], [8.976, 5.509, 5.696], [6.326, 2.386, 6.043], [4.96, 7.534, 0.622], [5.086, 1.453, 3.286], [2.872, 10.016, 8.81], [2.806, 10.718, 2.798], [0.849, 6.343, 7.603], [4.598, 10.311, 0.663], [3.072, 2.956, 2.226]], "Sn": [[5.083, 3.839, 6.93], [10.638, 1.948, 7.35], [7.256, 5.161, 2.556], [5.153, 7.432, 4.88], [6.496, 10.482, 0.067], [3.755, 1.164, 1.546], [6.904, 1.363, 7.689], [1.964, 7.089, 4.167], [7.96, 6.589, 7.229], [1.027, 10.597, 9.632], [3.301, 0.564, 7.368], [6.95, 1.936, 2.527], [2.013, 3.693, 0.656], [7.989, 3.661, 5.592], [9.753, 7.05, 1.78], [6.717, 7.268, 10.464], [3.791, 8.842, 10.263]], "Zn": [[9.658, 3.547, 0.704], [1.594, 7.196, 0.468], [4.572, 3.533, 3.447], [5.527, 3.513, 10.665], [4.117, 10.671, 4.205], [8.669, 7.308, 4.51], [3.999, 5.514, 9.788], [10.754, 5.601, 9.248], [2.388, 3.41, 8.527], [6.237, 9.232, 7.631], [9.151, 10.187, 2.187], [10.696, 4.357, 3.542], [0.258, 8.015, 6.873], [7.727, 4.112, 9.122], [9.472, 10.007, 7.216], [9.819, 1.254, 4.282], [1.101, 10.337, 4.702], [1.193, 10.516, 1.687], [10.749, 5.188, 6.354], [9.445, 8.677, 9.916], [2.795, 6.733, 7.53], [7.005, 10.412, 4.96], [9.081, 1.08, 10.377], [2.436, 3.964, 5.694], [4.232, 6.159, 1.764]]}}, "run_times": ["melt and quench on the learned potential PET-MAD-S 1.6 (with VASP's single points, to correct its pressure), 6 runs (101 to 103 atoms): 2,135 to 4,662 s each on 16 vCPUs (AMD EPYC, Intel Xeon).", "r²SCAN+rVV10 relaxation in VASP, 6 runs (101 to 103 atoms): 656 to 1,778 s each on 16 vCPUs (AMD EPYC, Intel Xeon).", "r²SCAN response to a field in VASP, 4 runs (101 to 103 atoms): 1,670 to 4,179 s each on 16 vCPUs (AMD EPYC, Intel Xeon).", "r²SCAN+rVV10 force constants in VASP, 4 runs (101 to 103 atoms): 1,428 to 2,109 s each on 16 vCPUs (AMD EPYC, Intel Xeon).", "r²SCAN+rVV10 elastic constants in VASP, 6 runs (101 to 103 atoms): 2,288 to 6,861 s each on 16 vCPUs (AMD EPYC, Intel Xeon).", "HSE06 levels in VASP, 4 runs (101 to 103 atoms): 302 to 481 s each on 16 vCPUs (AMD EPYC, Intel Xeon).", "r²SCAN optical spectrum in VASP, 4 runs (101 to 103 atoms): 1,475 to 1,653 s each on 16 vCPUs (AMD EPYC, Intel Xeon)."]}